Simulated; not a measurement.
{"formula": "CrRhIr", "space_group": "I4mm", "property": "Mössbauer parameters", "of": {"nucleus": "193Ir"}, "method": {"name": "r²SCAN", "program": "dft", "known_error": "These runs use the DFT code's usual PAW data, as the ground state did."}, "notes": ["The hyperfine field rests on the calculated magnetic order, leaves out its orbital and dipolar parts, which can be as large, and isn't given as a value. It has hardly been tested at this nucleus, and may be several times off.", "Spin–orbit coupling is left out, which can move the gradients at and beside Ir. In our tests it moved some heavy elements' by next to nothing, and Bi's in Bi₂Se₃ by over half.", "The gradients are those of the magnetic state, whose order, uneven filling of the orbitals or slight distortion can give a site a gradient or an asymmetry that the structure's symmetry forbids.", "The remaining notes are on the crystal's structure and ground state.", "r²SCAN puts the magnetic metals Cr, Fe and Co too low in energy beside many of their compounds, so one that has been made can seem unstable, most of all where that element is among its competing phases.", "r²SCAN can give a metal moments that are too large, or that the real one lacks, and can choose the wrong order.", "r²SCAN's large moments on Cr made several metals' volumes over 5% too large in our tests."], "structure": {"cell": {"a": 2.684, "c": 11.367}, "sites": [["Cr", "2a", 0, 0, 0], ["Rh", "2a", 0, 0, 0.3353], ["Ir", "2a", 0, 0, 0.6632]], "relaxed_in": "r²SCAN", "starting_structure": "a calculated one from the Alexandria database"}, "values": {"sites": {"Ir": {"isomer_shift_mm_per_s": 0.93, "quadrupole_splitting_mm_per_s": 0.84, "Vzz_1e21_V_per_m2": 5.3, "asymmetry": 0.42, "Vzz_axis": "along c", "contact_hyperfine_field_T": null}}}, "ground_state": {"method": "r²SCAN", "program": "dft", "energy_above_hull_meV_per_atom": 57, "magnetic_order": "antiferromagnetic"}, "notes_on_the_results": {"notes": ["The parameters are for atoms at rest. Velocities are for the γ ray of 73 keV. The splitting has the sign of eQVzz, for the ground level's tabulated quadrupole moment Q of +751 mb (Stone, IAEA, INDC(NDS)-0833, 2021).", "At Ir the calculation gives a contact hyperfine field of size 4.1 T.", "By Löwdin's projections in the DFT code, Ir's d orbitals hold 7.90 electrons, and dxy + dx²−y² − (dxz + dyz)/2 − dz² is −0.05, with z along the axis of Vzz. These counts move charge from anions to cations, so they compare only between sites with like neighbours, and to about 0.03 electron. A positive imbalance makes Vzz more positive, but uneven p orbitals, which aren't counted, often outweigh it.", "The isomer shift is against Ir metal, from the density at the nucleus by a straight line that is fitted to the measured shifts of 7 sites. So few sites make the known error itself unsure, and five of them are complex ions, which we calculated in salts of our own choice."]}, "run_times": {"this_property": ["r²SCAN single point with electric field gradients (6 atoms, 4,500 k-points, spin-polarised): 2.5 min on 16 vCPUs (Intel Xeon).", "r²SCAN single point with electric field gradients on a coarser k-mesh as a check (6 atoms, 2,304 k-points, spin-polarised): 2.0 min on 4 vCPUs (Intel Xeon).", "r²SCAN single point (6 atoms, 972 k-points, spin-polarised): 56 s on 4 vCPUs (AMD EPYC).", "Together these used 52 vCPU-minutes."]}}